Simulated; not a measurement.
{"what": "Modifying a surface, as before an etch: added S, on bare Si(100), with buckled dimers (p(2×2))", "coverage": "16 S atoms in the cell, which is 13.5 per nm², or 2 for each (1×1) cell of the unreconstructed face", "series": "The coverage changes, through 1, 2, 4, 8, 12 and 16 in the cell.", "method": "Plane-wave PAW DFT in our DFT code, with a smooth cutoff centred on 570 eV, a Γ-centred 3×3 mesh, a dipole correction, and Gaussian smearing of 0.02 eV, extrapolated to zero. Slabs and gases were relaxed in r²SCAN+rVV10. RPBE, rev-vdW-DF2 and HSE06 are single points on the r²SCAN+rVV10 structures and lattice, and of those only rev-vdW-DF2 has dispersion. The cell keeps the untreated lattice, so a modified layer can be strained. Energies have no zero-point, thermal or spin–orbit terms, and none is a barrier. Each slab's energy had a search for lower electronic states, spin-polarised ones included (a lighter one in HSE06). Each gas is the lowest of a few shapes, in each functional's own lowest spin, which needn't be the measured ground state.", "starting_surface": "H₁₆Si₅₆, over 118.2 Å². The slab was cut from the bulk crystal, with 7 atomic layers and an H-capped back. The lowest 2 layers and their H are held. The p(2×2) buckling stands in for the real face's closely related c(4×2).", "search": "Basin hopping with short anneals, on the learned potentials PET-MAD-XS and PET-MAD-S (1.6), which have no spin, tried 21,278 structures, with the added atoms on the surface, in its bonds and beneath it. From the lowest, 200 more were tried on another learned potential. The lowest structures on like materials and at a neighbouring coverage (after a further search) were also tried here, first on a learned potential. The surface's own atoms could move, but none was added or lost. A structure didn't count if a molecule had come off, if two like added atoms had bonded, if one lay among the held atoms, or if it stood over 6 Å above the starting top. DFT calculated 20 of them and relaxed 2, with PET-MAD-S choosing the optimiser's steps. The lowest in this cell needn't be the real surface's form, nor one that it can reach.", "known_errors": "This kind's check against measurements passed for structures, and missed for energies and levels. In r²SCAN+rVV10, 25 bond lengths of adatoms on metals, Si and Ge were off by a mean 1.3% (0.03 Å), and the commonest site was right in all 30 layers, though for I on Ni(100) the lowest structure was a rebuilt one, and not the measured overlayer. It overbound H, O, Cl and I on metals by a mean 12% of the bond to the free atom (0.41 eV in 14 cases, against a mark of 8%), and by 28% in the four with a halogen. On those 14, rev-vdW-DF2 erred by 12% and RPBE by 5%. They take the lowest calculated coverage, which can be below the measured one. In r²SCAN+rVV10, eight changes of a work function, ionisation energy or electron affinity were off by a mean 38% (0.51 eV, against a mark of 25%), and 11 of 12 measured signs were right. The largest error was 87% (2.6 eV), for O on diamond, where the search found a rebuilt layer that the real surface needn't have. No binding energy was checked on a semiconductor. Against nine measured enthalpies of reactions among main-group gases, the bare electronic energies were off by a mean 2% (0.16 eV) in r²SCAN+rVV10, 8% in RPBE, 5% in rev-vdW-DF2 and 2% in HSE06. Against four of tungsten's fluorides, which also lack spin–orbit coupling, r²SCAN+rVV10 overbound by a mean 7% (0.9 eV). Removal energies haven't been checked against measurements, and aren't etch rates. They can jump by several eV between coverages, with how well the hole heals. Of about 1,600 whose remaining atoms another calculation also reached, a fifth were over 10% lower with the rest in its lowest known form. RPBE's removal energies can be far below the others'. In one test each on Si, TiN and HfO₂, relaxing the slabs in RPBE at its own volume raised them by 1, 5 and 19% (up to 0.65 eV), which closed under a fifth of that difference. A second search, twice as hard and from another seed, ended over 0.05 eV a cell above or below the first in 3 of 78 plain overlayers, and in 33 of 76 rebuilt layers. Those 33 differed by a median 3% of the mean reaction energy (0.04 eV), and four by over 10%. On the same structures and one k-point, VASP differed from our DFT code by a mean 0.7% in both 173 reaction energies (0.01 eV) and 100 removal energies (0.03 eV). Lower structures can still have been missed. A rebuilt layer's shift of levels depends on the structure that its search ended in, which all the methods share. In 76 such layers a second search moved it by a mean 22% (0.24 eV) in r²SCAN+rVV10, and by up to 2 eV, with a change of sign. It moved 78 plain overlayers' shifts by a mean 4%, and seven of those by 0.05 to 0.5 eV.", "lowest_structure_in_r²SCAN+rVV10": "Back bonds broken in the cell: 14. Added atoms that lie beneath a neighbour: 4. Atoms other than H, N, O, S and halogens that lie over 1.2 Å from the starting places that they best match: 6 Si (up to 5.8 Å; 6 lifted by over 1.5 Å, and at most 5.1). New bonds among the surface's own atoms: 2 Si–Si.", "reaction_energies_eV (negative is downhill)": [{"reaction": "1/2 S₂(g) → S(surface)", "mean_from_the_starting_surface": {"r²SCAN+rVV10": -2.19, "RPBE": -1.78, "rev-vdW-DF2": -2.07, "HSE06": -2.09}, "methods_on_its_sign": "they agree", "mean_from_12_to_16_in_the_cell": {"r²SCAN+rVV10": -1.89, "RPBE": -1.89, "rev-vdW-DF2": -1.77, "HSE06": -1.98}}, {"reaction": "S(g) → S(surface)", "mean_from_the_starting_surface": {"r²SCAN+rVV10": -4.61, "RPBE": -4.13, "rev-vdW-DF2": -4.53, "HSE06": -4.41}, "methods_on_its_sign": "they agree"}, {"reaction": "H₂S(g) → S(surface) + H₂(g)", "mean_from_the_starting_surface": {"r²SCAN+rVV10": -1.37, "RPBE": -1.02, "rev-vdW-DF2": -1.3, "HSE06": -1.14}, "methods_on_its_sign": "they agree"}], "taking_off_an_atom": {"about": "The energy to take one atom of the surface into the gas, alone or with ligands from within 5 Å. PET-MAD-S ranked up to 12 unlike atoms that have enough within that reach, mostly with only their own and the nearest others, and DFT relaxed what the easiest of those left behind. That had no further search, so each value is an upper bound on its reaction's energy in this cell. A lone atom was taken from a modified site. Bonds and moves are net changes, since a like atom can drop into the hole. Only these products were tried.", "from_this_surface": [{"leaves_as": "Si(g)", "its_unpaired_electrons_in_r²SCAN+rVV10": 2, "energy_eV": {"r²SCAN+rVV10": 7.67, "RPBE": 6.77, "rev-vdW-DF2": 7.14, "HSE06": 7.52}, "methods_on_the_sign": "they agree", "bonds_cut": {"Si–S": 4}, "net_bonds_gained_by_the_rest": {"S–S": 2}, "atoms_tried": 2, "largest_move_of_the_rest_Å": 1.31}, {"leaves_as": "SiS(g)", "its_unpaired_electrons_in_r²SCAN+rVV10": 0, "energy_eV": {"r²SCAN+rVV10": 5.04, "RPBE": 3.54, "rev-vdW-DF2": 4.44, "HSE06": 4.63}, "methods_on_the_sign": "they agree", "bonds_cut": {"Si–S": 4}, "net_bonds_gained_by_the_rest": {"S–S": 1}, "its_ligands": "It had 1 of its 1 ligand already.", "atoms_tried": 2, "largest_move_of_the_rest_Å": 1.47}], "from_the_starting_surface": [{"leaves_as": "Si(g)", "its_unpaired_electrons_in_r²SCAN+rVV10": 2, "energy_eV": {"r²SCAN+rVV10": 6.2, "RPBE": 5.56, "rev-vdW-DF2": 5.83, "HSE06": 6.2}, "methods_on_the_sign": "they agree", "bonds_cut": {"Si–Si": 3}, "atoms_tried": 4, "largest_move_of_the_rest_Å": 0.83}]}, "the_modified_layer": {"about": "All in r²SCAN+rVV10, as means over each group. For the surface's own atoms, two numbers are the values before and after the modification. Bonds are judged by distance. A back bond joins two of the starting surface's atoms, other than H and terminal groups, and counts as broken once it's 25% longer or another atom has gone into it. ICOHP (more negative for a stronger covalent bond, and not a bond energy) and the bond order ICOBI come from our DFT code's own, still provisional projection, and compare only between bonds of the same elements. Bader's charges are left out where their basins are in doubt. Löwdin's depend on the projection, and show only trends.", "added_atoms": [{"atoms": "12 S, bonded to 2 Si", "height_over_those_Å": 0.92, "Bader_charge_e": -1.33, "Löwdin_charge_e": -0.25, "S–Si": {"length_Å": 2.156, "range_Å": [2.12, 2.21], "ICOHP_eV": -6.35, "ICOBI": 0.91}}, {"atoms": "4 S, bonded to 2 Si, with at least one of those over 0.6 Å above it", "height_over_those_Å": -0.49, "Bader_charge_e": -1.36, "Löwdin_charge_e": -0.27, "S–Si": {"length_Å": 2.134, "range_Å": [2.11, 2.16], "ICOHP_eV": -6.32, "ICOBI": 0.89}}], "lowest_and_highest_added_atom_over_the_starting_top_Å": [-0.29, 5.75], "mean_distance_to_the_nearest_like_added_atom_Å": {"S": 3.34}, "the_surface's_atoms": [{"atoms": "10 Si, bonded to 1 S of the added atoms", "rise_Å": -0.12, "Bader_charge_e": [0.08, 0.64], "change_of_Löwdin_charge_e": 0.23, "back_bonds_an_atom": {"before": 3.8, "kept": 2.6, "broken": 1.2, "new": {"Si": 0.4}}, "kept_back_bonds": {"to": "Si", "length_Å": [2.38, 2.389], "ICOHP_eV": [-5.2, -5.26], "ICOBI": [0.897, 0.88]}}, {"atoms": "2 lifted Si, bonded to 3 S of the added atoms", "rise_Å": 1.62, "Bader_charge_e": [-0.35, 1.97], "change_of_Löwdin_charge_e": 0.39, "back_bonds_an_atom": {"before": 3.0, "kept": 1.0, "broken": 2.0}, "kept_back_bonds": {"to": "Si", "length_Å": [2.338, 2.417], "ICOHP_eV": [-5.84, -4.84], "ICOBI": [1.142, 0.792]}}, {"atoms": "4 lifted Si, bonded to 4 S of the added atoms", "rise_Å": 4.07, "Bader_charge_e": [-0.02, 2.71], "change_of_Löwdin_charge_e": 0.78, "back_bonds_an_atom": {"before": 3.0, "kept": 0.0, "broken": 3.0}}], "broken_back_bonds_in_the_cell": 14}, "levels_eV": {"about": "The edges are the highest filled and lowest empty levels on the mesh, from the vacuum over the top face. The whole slab's are often states of its untreated back, so the upper half's take only levels with a third or more of their weight above about the starting slab's middle, and can jump by 1 eV or more as a level crosses that share. They are a thin slab's, which may be surface states, and aren't the bulk's ionisation energy or electron affinity.", "edges": {"r²SCAN+rVV10": {"before": {"whole_slab": [-5.34, -4.99], "upper_half": [-5.34, -4.99]}, "after": {"whole_slab": [-5.74, -4.43], "upper_half": [-5.74, -4.43]}}, "HSE06": {"before": {"whole_slab": [-5.5, -4.79], "upper_half": [-5.5, -4.79]}, "after": {"whole_slab": [-6.05, -4.29], "upper_half": [-6.05, -4.29]}}}, "rise_of_the_vacuum_level_over_the_held_atoms'_potential": {"r²SCAN+rVV10": 0.28, "RPBE": 0.32, "rev-vdW-DF2": 0.32, "HSE06": 0.37}}, "other_structures": {"others_that_r²SCAN+rVV10_relaxed_to_within_0.01_to_0.2_eV_a_cell": 0}, "structure": {"about": "Relaxed in r²SCAN+rVV10, in Cartesian Å, and without its 48 deepest atoms.", "cell": [[10.872, 0.0, 0.0], [0.0, 10.872, 0.0], [0.0, 0.0, 29.0]], "added": ["S 8.70 10.33 16.97", "S 5.38 8.91 16.14", "S 10.11 2.78 16.14", "S 6.76 1.40 15.32", "S 2.11 1.67 14.19", "S 6.49 6.04 14.19", "S 7.68 9.21 13.83", "S 9.81 0.49 13.83", "S 4.41 8.53 12.79", "S 10.50 3.75 12.79", "S 1.42 9.94 11.71", "S 9.08 6.73 11.71", "S 4.01 1.47 11.52", "S 6.69 4.14 11.52", "S 8.14 0.01 10.93", "S 2.74 5.42 10.93"], "others": ["Si 7.03 10.16 15.64", "Si 8.87 1.13 15.64", "Si 5.92 8.10 14.22", "Si 0.05 2.23 14.22", "Si 1.99 1.13 12.11", "Si 7.03 6.17 12.11", "Si 5.59 7.84 11.12", "Si 0.31 2.56 11.12", "Si 9.52 1.30 9.78", "Si 6.85 9.51 9.78", "Si 4.05 6.68 9.70", "Si 1.47 4.11 9.70", "Si 1.87 10.07 9.60", "Si 8.95 6.28 9.60", "Si 3.62 0.90 9.49", "Si 7.25 4.53 9.49", "Si 10.84 5.41 8.43", "Si 2.75 8.19 8.43", "Si 8.23 2.71 8.38", "Si 5.44 10.80 8.38", "Si 0.04 0.03 8.36", "Si 8.12 8.11 8.36", "Si 2.71 2.70 8.28", "Si 5.45 5.44 8.28"]}, "run_times": ["r²SCAN+rVV10 relaxation of the starting surface in our DFT code, with other functionals' single points (72 atoms): 426 s on 16 vCPUs (AMD EPYC).", "r²SCAN+rVV10 relaxations of a gas in our DFT code, with other functionals' single points, 6 runs (1 to 3 atoms): 29 to 671 s each on 8 vCPUs (AMD EPYC).", "relaxations with the treatment undone, on the learned potential PET-MAD-S (1.6): 48 s on 16 vCPUs (Intel Xeon).", "r²SCAN+rVV10 relaxations of the surfaces that products leave behind, in our DFT code, with other functionals' single points, 2 runs (71 to 86 atoms): 1,084 to 1,848 s each on 16 vCPUs (AMD EPYC, Intel Xeon).", "HSE06 single points in our DFT code, from r²SCAN+rVV10's states (71 atoms): 52 s on one H200.", "basin hopping on the learned potentials PET-MAD-XS and PET-MAD-S (1.6), 3 runs (88 atoms): 1,732 to 3,098 s each on 16 vCPUs (AMD EPYC).", "random changes to structures, with no calculation: 6 s on 4 vCPUs (AMD EPYC).", "relaxations with a learned potential, and not DFT, 5 runs (88 atoms): 1 to 19 s each on one shared H100.", "r²SCAN+rVV10 relaxations of a coverage's candidates in our DFT code, with other functionals' single points (88 atoms): 1,378 s on 16 vCPUs (Intel Xeon).", "HSE06 single points in our DFT code, from r²SCAN+rVV10's states (88 atoms): 74 s on one H100."]}